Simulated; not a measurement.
{"formula": "NaRhZrO4", "space_group": "Imma", "property": "point defect", "of": {"defect": "interstitial H"}, "method": {"name": "r²SCAN supercell at one k-point, searched from several starting structures in PBEsol, corrected for its size, and set against HSE06's band edges", "program": "VASP 6.6.1, with our DFT code for the band edges and the permittivity, and pydefect 0.10.1 for the correction"}, "notes": ["Charges from +1 to −1 were calculated, in a supercell of 84 atoms whose images lie 10.7 Å apart. There, at one mean-value k-point, away from Γ, VASP relaxed 13 defect structures with PBEsol, and then, with r²SCAN, the best at each charge that the defect held. A relaxation stops, often at its first step in the second functional, once it is predicted to gain under 4 meV more in the first or 8 meV in the second, and that gain is counted. One that runs out of steps may have up to 50 meV left. The size correction (after Kumagai and Oba) uses a static permittivity of 17 to 20 by axis.", "The remaining notes are on the crystal's structure and ground state.", "In our tests on compounds of Rh, Ir, Pd, Pt or Au with oxygen or a halogen, the gap in r²SCAN was typically 30 to 50% narrower than HSE06's, which may itself be too wide."], "caution": "Some of these results are doubtful; see the notes after them.", "values": {"host_band_gap_eV": 3.08, "stable_charges": [1, 0, -1], "transition_levels": [{"charges": "+1/0", "above_valence_band_eV": 1.94, "below_conduction_band_eV": 1.14}, {"charges": "0/-1", "above_valence_band_eV": 2.04, "below_conduction_band_eV": 1.04}], "formation_energy_with_fermi_level_at_valence_band_top_eV": {"+1": -0.75, "0": 1.19, "-1": 3.23}, "formation_energy_with_fermi_level_in_mid_gap_eV": 0.79, "growth_for_these_energies": {"favours_the_defect": "most", "chemical_potentials_from_elements_at_0_K_eV": {"H": -0.74}, "in_equilibrium_with": ["the phases into which the crystal would decompose, in its place", "elemental Rh", "solid NaRhO₂ from the Materials Project", "solid NaOH·H₂O from the Materials Project"]}, "unpaired_electrons": {"+1": 0, "0": 1, "-1": 0}, "capture_of_a_carrier": {"charge_before": 0, "captures": "hole", "zero_phonon_line_eV": 1.94, "relaxation_energy_eV": 1.32, "mean_phonon_energy_meV": 33, "huang_rhys_factor": 39.8, "classical_barrier_to_nonradiative_capture_eV": 0.07, "emission_peak_if_radiative_eV": null, "emission_width_at_300_K_eV": null}}, "structure": {"cell": {"a": 6.469, "b": 6.528, "c": 8.451}, "sites": [["Na", "4e", 0, 0.25, 0.6178], ["Rh", "4c", 0.25, 0.25, 0.25], ["Zr", "4a", 0, 0, 0], ["O", "8h", 0, 0.0485, 0.2469], ["O", "8i", 0.2067, 0.25, 0.0043]], "relaxed_in": "r²SCAN", "starting_structure": "a calculated one from the Alexandria database"}, "ground_state": {"method": "r²SCAN", "program": "our DFT code", "energy_above_hull_meV_per_atom": 107, "magnetic_order": "none"}, "notes_on_the_results": {"notes": ["Aligned by the mean electrostatic potential, HSE06's valence-band top lies 1.02 eV below r²SCAN's, and its conduction-band bottom 0.56 eV above r²SCAN's, whose gap is 1.50 eV with the supercell's settings. Unless it is said below, a deep level stays put while those edges move, so its depth changes by that edge's shift.", "At a charge of +1, it has 1 O at 0.97 Å, and one Na atom has moved 1.4 Å away from it. At a charge of 0, with one unpaired electron and 81% of the atoms' spin on one Rh, it has 1 O at 0.97 Å, and one Na atom has moved 1.3 Å away from it. At a charge of −1, it has 1 O at 1.07 Å, and 2 O atoms have moved 0.6 to 0.7 Å away from it.", "These energies put the crystal 107 meV per atom above its competing phases of other formulas, so it is taken as level with them, which narrows the chemical potentials' range or fixes them. From H₂ gas at 1000 K and 1 bar, whatever else that would form, H⁺ costs −0.77 eV with the Fermi level at the valence-band top.", "At a charge of 0 the defect can capture a hole from the valence-band top, which frees 1.94 eV. The atoms then move, by 3.6 amu^½ Å in mass-weighted distance, and give 1.32 eV to phonons, so the emission peaks at 0.62 eV. Of that relaxation, 0.21 eV is the correction for the cell's size, mostly for the ions' polarisation beyond it. The motion and its forces are only those within the cell. By the forces that set off that motion, the phonons' mean energy is 33 meV, and so the Huang–Rhys factor is 40. That makes the band 0.49 eV wide at half its height in the cold, and 0.65 eV at 300 K. The two states' parabolas cross 0.07 eV up, which is the classical barrier to capture without light. Any error in HSE06's gap passes into these energies. Stiff modes rule the phonons' mean energy, so the Huang–Rhys factor is a lower bound. By these energies so much of what the capture frees goes to phonons that it would hardly give light, so its peak and width are only for information. The hole is taken from its band's edge, though by this method it first traps itself in this crystal, by 0.28 eV, which would lower the zero-phonon line by as much. In our tests in GaN, this method's emission peaks were 0.15 to 0.9 eV too low.", "H is bonded at −1 as it is at +1, so it isn't a hydride there, and the two electrons are on the host.", "H₂ and O₂ are taken as no richer than at 1000 K and 1 bar, and all else is at 0 K. Steam and hydrogen's other gaseous compounds are counted only as solids at 0 K, so in a crystal that hydrogen reduces easily the true formation energy is higher. With the Fermi level less than 0.75 eV above the valence-band top its energy is below zero, so it would form until it had pushed the Fermi level back. No growth is in equilibrium with so unstable a crystal. Its own atoms' chemical potentials are on average 0.11 eV higher than those that are used, and one element's may be many times that, which would shift the formation energies, but not the levels.", "The charge 0 is stable by only 0.05 eV, which is within this method's error, so it may not be stable at all. Only its likeliest places were calculated, so a lower one may have been missed. Only the nearest neighbours are listed, so longer bonds may be left out. In such a compound of Rh, HSE06's gap may be too wide as well as too narrow, and the levels' depths err with it. The edges' error also passes into the formation energies of charged states, and of those with a shallow or localised carrier."], "on_the_method": {"known_error": "This sort of defect wasn't checked systematically, but donors' levels deeper than 0.1 eV were 0.4 eV from measured ones on average, and anion vacancies' 0.6 eV; formation energies were 0.5 eV off for Schottky and Frenkel pairs, nearly all in halides, and a like calculation of neutral oxygen vacancies was 0.8 eV off."}}, "run_times": {"this_property": ["Our DFT code, r²SCAN single point (14 atoms, 4×4×4 k-mesh): 6 s on 4 vCPUs (Intel Xeon).", "Our DFT code, HSE06 single point with band energies (14 atoms, 4×4×4 k-mesh, bands at 4 k-points): 80 s on 16 vCPUs (Intel Xeon).", "Our DFT code, r²SCAN single point with band energies (14 atoms, 5×5×5 k-mesh, bands at 4 k-points): 10 s on 4 vCPUs (Intel Xeon).", "Our DFT code, r²SCAN DFPT Γ-point phonons, permittivity and Born charges with their ground state (14 atoms, 96 k-points, further k-points of its own for the field's response): 65 s on 16 vCPUs (Intel Xeon).", "pydefect, finite-size charge corrections, 15 runs: 2 to 3 s each on 4 vCPUs (AMD EPYC), summing to 40 s.", "Its runs, timed or not, include those on the perfect crystal, and any on an element, but not those behind its hull of competing phases."]}}